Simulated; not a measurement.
{"formula": "C22H24N4O8", "space_group": "P-1", "property": "orbital make-up of the electronic states", "method": {"name": "r²SCAN+rVV10, with Löwdin's projections of the states", "program": "our DFT code", "known_error": "In our tests on 61 crystals, our DFT code and VASP agreed within 0.05 eV on a centre and 1 point on a share nine times in ten, but another choice of orbitals often changes a share by 10 to 60% of itself, and typically moves a centre by 0.1 eV, or by 0.3 for an early metal's d and 0.7 for a metal's p."}, "notes": ["Our DFT code projects the states on free atoms' orbitals, made orthogonal by Löwdin's method, and our own script averages over energy, so counts and shares are approximate.", "A shell's centre is the mean energy of the middle 80% of its filled states, over all its element's atoms, and its marks are the means around their 10% and 90% points. Its count includes its share of the bonds, so a formally empty shell has one too.", "Energies are from the valence-band top, and states are counted down to −12 eV. A shell may have gaps between its marks, so its centre is a mean and needn't be a level. Weight in a distant band can pull a mark far out, and the centre too.", "The shares of the highest filled and the lowest empty state are means over any states that are degenerate with them. Those within 0.3 eV can differ, since a flatter band nearby can outweigh that state.", "The rest of the states lies in shells that aren't named, such as most elements' outer s, or in no orbital, as between the atoms."], "caution": "Some of these results are doubtful; see the notes after them.", "values": {"filled_shells": {"C 2p": {"electrons_per_atom": 2.6, "centre_eV": -5.4, "lower_mark_eV": -9.5, "upper_mark_eV": -2.2}, "H 1s": {"electrons_per_atom": 0.6, "centre_eV": -5.52, "lower_mark_eV": -10.3, "upper_mark_eV": -3.4}, "O 2p": {"electrons_per_atom": 4.7, "centre_eV": -2.92, "lower_mark_eV": -6.5, "upper_mark_eV": -0.3}, "N 2p": {"electrons_per_atom": 3.4, "centre_eV": -6.3, "lower_mark_eV": -10.8, "upper_mark_eV": -1.6}}, "shares_within_0.3_eV_of_the_valence_band_top_percent": {"O 2p": 85, "C 2p": 8, "N 2p": 4, "H 1s": 1, "the rest": 3}, "shares_within_0.3_eV_of_the_conduction_band_bottom_percent": {"C 2p": 75, "O 2p": 22, "the rest": 2}, "shares_of_the_highest_filled_state_percent": {"O 2p": 85, "C 2p": 8, "N 2p": 4, "the rest": 3}, "shares_of_the_lowest_empty_state_percent": {"C 2p": 74, "O 2p": 24, "the rest": 2}}, "structure": {"cell": {"a": 4.689, "b": 8.711, "c": 12.774, "alpha": 92.92, "beta": 91.44, "gamma": 102.37}, "sites": [["C", "2i", 0.0302, 0.002, 0.1699], ["C", "2i", 0.0798, 0.7627, 0.742], ["C", "2i", 0.103, 0.276, 0.3615], ["C", "2i", 0.1824, 0.7722, 0.0843], ["C", "2i", 0.2124, 0.9336, 0.0959], ["C", "2i", 0.2792, 0.268, 0.1236], ["C", "2i", 0.3313, 0.8365, 0.4036], ["C", "2i", 0.3496, 0.7066, 0.0124], ["C", "2i", 0.4149, 0.0331, 0.0361], ["C", "2i", 0.4517, 0.1978, 0.0472], ["C", "2i", 0.4209, 0.3789, 0.642], ["H", "2i", 0.0259, 0.6969, 0.1307], ["H", "2i", 0.1289, 0.6552, 0.7702], ["H", "2i", 0.2224, 0.8149, 0.3265], ["H", "2i", 0.1866, 0.8736, 0.4603], ["H", "2i", 0.2832, 0.8444, 0.7266], ["H", "2i", 0.228, 0.6087, 0.4535], ["H", "2i", 0.2386, 0.288, 0.6638], ["H", "2i", 0.3416, 0.4755, 0.6094], ["H", "2i", 0.3248, 0.5803, 0.0037], ["H", "2i", 0.4377, 0.579, 0.289], ["H", "2i", 0.5289, 0.9275, 0.3991], ["H", "2i", 0.466, 0.2789, 0.4912], ["O", "2i", 0.0391, 0.3802, 0.4218], ["O", "2i", 0.1528, 0.0794, 0.7785], ["O", "2i", 0.3119, 0.4104, 0.1395], ["O", "2i", 0.2954, 0.1985, 0.3781], ["N", "2i", 0.0727, 0.1656, 0.1775], ["N", "2i", 0.412, 0.6909, 0.4371]], "relaxed_in": "r²SCAN+rVV10", "starting_structure": "a measured one from the Crystallography Open Database"}, "ground_state": {"method": "r²SCAN+rVV10", "program": "our DFT code", "energy_above_hull_meV_per_atom": 158, "magnetic_order": "none"}, "notes_on_the_results": {"notes": ["What a shell has below the lowest energy that is counted, as in the 2s bands of N, O and F, is left out, so its count can be short. That limit may run through a band here, so the marks and centres of H 1s and N 2p may depend on it.", "The remaining notes are on the crystal's structure and ground state.", "In our tests on crystals of molecules, so narrow a gap in r²SCAN+rVV10 was typically 25 to 40% narrower than HSE06's, which may itself be too narrow."]}, "run_times": {"this_property": ["Our DFT code, r²SCAN+rVV10 single point with density of states (58 atoms, 54 k-points, 420-point k-mesh for the density of states): 2.3 min on 16 vCPUs (Intel Xeon)."]}}